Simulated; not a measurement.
{"formula": "KSmP2S6", "space_group": "P2_1", "property": "band gap", "method": {"name": "HSE06, without phonons or spin–orbit coupling", "program": "our DFT code", "known_error": "In our tests on six semiconductors with 4f electrons in the core, HSE06's gap was narrower than the measured one, mostly an edge of absorption, by 0.35 eV on average and by up to 0.6."}, "notes": ["Real 4f levels can lie within the gap, and absorb light below it.", "Coordinates of k are in the reciprocal axes of the conventional cell.", "The remaining notes are on the crystal's structure and ground state.", "Sm is calculated as trivalent, with its 4f electrons held in the core, so their moment and levels are left out. Its PAW file is pslibrary's, regenerated with an added f projector that was set by agreement with VASP.", "Sm's empty 4f level may really lie below the conduction band, and narrow the gap."], "structure": {"cell": {"a": 6.544, "b": 7.438, "c": 10.055, "beta": 92.9}, "sites": [["K", "2a", 0.1908, 0, 0.5008], ["Sm", "2a", 0.2866, 0.2254, 0.9972], ["P", "2a", 0.1729, 0.714, 0.8298], ["P", "2a", 0.3002, 0.4917, 0.7098], ["S", "2a", 0.0953, 0.2999, 0.2512], ["S", "2a", 0.0974, 0.2919, 0.7318], ["S", "2a", 0.1344, 0.5992, 0.0124], ["S", "2a", 0.3322, 0.5789, 0.5268], ["S", "2a", 0.3986, 0.9059, 0.8344], ["S", "2a", 0.4445, 0.923, 0.1728]], "relaxed_in": "r²SCAN", "starting_structure": "a calculated one from the Open Quantum Materials Database"}, "values": {"band_gap_eV": 3.57, "gap_type": "indirect", "valence_top_at": "zone-boundary point k = (0.5, 0, 0)", "conduction_bottom_at": "Γ", "least_direct_gap_eV": 3.61, "least_direct_gap_at": "zone-boundary point k = (0, 0, 0.5)"}, "ground_state": {"method": "r²SCAN", "program": "our DFT code", "energy_above_hull_meV_per_atom": 0, "band_gap_eV": 2.92, "magnetic_order_without_4f_moments": "none"}, "run_times": {"this_property": ["Our DFT code, HSE06 single point with band energies (20 atoms, 24 k-points, bands at 5 k-points): 2.9 min on 32 vCPUs (AMD EPYC)."]}}